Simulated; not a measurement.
{"formula": "NiRh2F12", "space_group": "P-1", "property": "orbital make-up of the electronic states", "method": {"name": "r²SCAN+U+rVV10 (U = 2.4 eV on Ni), with Löwdin's projections of the states", "program": "our DFT code", "known_error": "In our tests on eleven compounds of Cr to Ni, VASP's U, which acts on other orbitals than our DFT code's, gave the d states 1 to 9 points more of the valence edge, in one made the lowest empty state another band's, and moved the d states' centre up by up to 0.4 eV and the anion's p down by up to 0.6 in the five where those were compared, while another choice of orbitals often changes a share by 10 to 60% of itself."}, "notes": ["Our DFT code projects the states on free atoms' orbitals, made orthogonal by Löwdin's method, and our own script averages over energy, so counts and shares are approximate.", "A shell's centre is the mean energy of the middle 80% of its filled states, over all its element's atoms, and its marks are the means around their 10% and 90% points. Its count includes its share of the bonds, so a formally empty shell has one too.", "What a shell has below the lowest energy that is counted, as in the 2s bands of N, O and F, is left out, so its count can be short.", "Energies are from the valence-band top, and states are counted down to −12 eV. A shell may have gaps between its marks, so its centre is a mean and needn't be a level. Weight in a distant band can pull a mark far out, and the centre too.", "The U lowers the filled states of the shell that it acts on and raises the empty ones, so these figures depend on its size.", "The shares of the highest filled and the lowest empty state are means over any states that are degenerate with them. Those within 0.3 eV can differ, since a flatter band nearby can outweigh that state.", "The rest of the states lies in shells that aren't named, such as most elements' outer s, or in no orbital, as between the atoms. Most metals' empty p shells aren't projected on, so their neighbours' counts and shares take in part of that weight.", "The remaining notes are on the crystal's structure and ground state.", "r²SCAN+U+rVV10 can choose the wrong magnetic order, or give one to a crystal that really has none."], "caution": "The crystal's structure or ground state is in some doubt; see the notes after the results.", "values": {"filled_shells": {"Ni 3d": {"electrons_per_atom": 8.1, "centre_eV": -2.54, "lower_mark_eV": -5.5, "upper_mark_eV": -1.2}, "Rh 4d": {"electrons_per_atom": 6.3, "centre_eV": -4.6, "lower_mark_eV": -7.1, "upper_mark_eV": -0.5}, "F 2p": {"electrons_per_atom": 5.5, "centre_eV": -3.6, "lower_mark_eV": -6.3, "upper_mark_eV": -1.6}}, "shares_within_0.3_eV_of_the_valence_band_top_percent": {"Rh 4d": 51, "F 2p": 46, "Ni 3d": 2, "the rest": 2}, "shares_within_0.3_eV_of_the_conduction_band_bottom_percent": {"Rh 4d": 54, "F 2p": 43, "Ni 3d": 1, "the rest": 1}, "shares_of_the_highest_filled_state_percent": {"Rh 4d": 49, "F 2p": 48, "Ni 3d": 1, "the rest": 2}, "shares_of_the_lowest_empty_state_percent": {"Rh 4d": 56, "F 2p": 43, "the rest": 2}}, "structure": {"cell": {"a": 4.853, "b": 5.304, "c": 8.313, "alpha": 74.29, "beta": 89.48, "gamma": 62.58}, "sites": [["Ni", "1a", 0, 0, 0], ["Rh", "2i", 0.2548, 0.5031, 0.7428], ["F", "2i", 0.0198, 0.2596, 0.1259], ["F", "2i", 0.0341, 0.2587, 0.4409], ["F", "2i", 0.0637, 0.2455, 0.7931], ["F", "2i", 0.4518, 0.7343, 0.7026], ["F", "2i", 0.4648, 0.7445, 0.0526], ["F", "2i", 0.4678, 0.7435, 0.3664]], "relaxed_in": "r²SCAN+U+rVV10 (U = 2.4 eV on Ni)", "starting_structure": "a guess, made by putting other elements into another crystal's structure, and relaxing or resizing it with learned potentials"}, "ground_state": {"method": "r²SCAN+U+rVV10", "program": "our DFT code", "energy_above_hull_meV_per_atom": 0, "magnetic_order": "antiferromagnetic"}, "notes_on_the_results": {"notes": ["The remaining notes are on the crystal's structure and ground state.", "The electrons with a U may settle in several states, and this is the lowest that a search found in this cell.", "The crystal has moments on Rh, which has no U, and in our tests on such compounds the gap in r²SCAN+U+rVV10 was typically a third of HSE06's.", "The ground state leaves out spin–orbit coupling, which is strong on Rh, and can change or remove the moments, and with them the order and any gap."]}, "run_times": {"this_property": ["Our DFT code, r²SCAN+U+rVV10 single point with density of states (30 atoms, 96 k-points, 539-point k-mesh for the density of states, spin-polarised): 4.7 min on 16 vCPUs (AMD EPYC)."]}}